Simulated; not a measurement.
{"formula": "ScRhPdSb", "space_group": "F-43m", "property": "Bader charges", "method": {"name": "r²SCAN, with Bader's analysis of the density", "program": "our DFT code", "known_error": "In our tests on over 100 crystals, our DFT code's and VASP's mean charges of an element differed by 0.01 e in the median, and by about 0.3 e at most, in perchlorates, where our DFT code's match a calculation with all the electrons."}, "notes": ["A Bader charge is not an oxidation state: in a salt it's usually smaller, and in an alloy it also counts how the atoms share the space.", "Our own script averages the atoms' charges, and gives any maximum of the density on a bond between two like atoms of a non-metal or metalloid to those atoms.", "Electrons between the atoms, as in an electride, count as an atom's unless the density has a maximum there.", "The values leave out spin–orbit coupling."], "values": {"mean_charges_e": {"Sc": 1.59, "Rh": -0.93, "Pd": -0.66, "Sb": 0.0}, "mean_basin_volumes_Å3": {"Sc": 10.2, "Rh": 19.6, "Pd": 18.3, "Sb": 20.2}}, "structure": {"cell": {"a": 6.49}, "sites": [["Sc", "4a", 0, 0, 0], ["Rh", "4c", 0.25, 0.25, 0.25], ["Pd", "4d", 0.75, 0.75, 0.75], ["Sb", "4b", 0.5, 0.5, 0.5]], "relaxed_in": "r²SCAN", "starting_structure": "a calculated one from the Alexandria database"}, "ground_state": {"method": "r²SCAN", "program": "our DFT code", "energy_above_hull_meV_per_atom": 114, "magnetic_order": "none"}, "run_times": {"this_property": ["Our DFT code, r²SCAN single point with Bader charges (4 atoms, 15×15×15 k-mesh): 10 s on 4 vCPUs (AMD EPYC)."]}}